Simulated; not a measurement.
{"formula": "KDyS2", "space_group": "R-3m", "property": "point defect", "of": {"defect": "interstitial K"}, "method": {"name": "DD-RSH-CAM supercell at one k-point, with the atoms held where r²SCAN+rVV10 left them after a search in PBEsol, and corrected for its size", "program": "VASP 6.6.1, with our DFT code for the band gap and the permittivities, and pydefect 0.10.1 for the correction"}, "notes": ["Charges from +1 to −1 were calculated, in a supercell of 48 atoms whose images lie 11.1 Å apart. There, at one mean-value k-point, away from Γ, VASP relaxed six defect structures with PBEsol, and then, with r²SCAN+rVV10, the best at each charge that the defect held. A relaxation stops, often at its first step in the second functional, once it is predicted to gain under 4 meV more in the first or 8 meV in the second, and that gain is counted. One that runs out of steps may have up to 50 meV left. The size correction (after Kumagai and Oba) uses a static permittivity of 6.9 to 13.2 by axis.", "VASP then ran DD-RSH-CAM on two of the defect's structures and on the perfect cell, with the atoms held. Those are the states that were stable in r²SCAN or might become so, and the hybrid hasn't tested any other charge. The valence-band top is the perfect cell's highest level, moved by r²SCAN's step from its k-point to the true top, and the gap of 4.0 eV is DD-RSH-CAM's by our DFT code. The 4f electrons of Dy are held in the core, so any band edge, level or trapping that they would bring is left out. DD-RSH-CAM's share of exact exchange falls from 100% at short range to 22% at long range, which is the inverse of the crystal's electronic permittivity, and is half way between at 0.4 Å.", "Only its likeliest places were calculated, so a lower one may have been missed. Only the nearest neighbours are listed, so longer bonds may be left out.", "A shallow level's depth isn't the hybrid's own, since the model takes its mass and permittivity from the study in r²SCAN.", "The remaining notes are on the crystal's structure and ground state.", "Dy is calculated as trivalent, with its 4f electrons held in the core, so their moment and levels are left out. Its PAW file is pslibrary's, regenerated with an added f projector that was set by agreement with VASP.", "The gap in r²SCAN+rVV10 is usually too narrow, but the 4f levels that are left out, above all Pr's and Tb's, can really lie inside a wide gap, and make the real one narrower still."], "caution": "Some of these results are doubtful; see the notes after them.", "structure": {"cell": {"a": 4.016, "c": 21.791}, "sites": [["K", "3a", 0, 0, 0], ["Dy", "3b", 0, 0, 0.5], ["S", "6c", 0, 0, 0.2347]], "relaxed_in": "r²SCAN+rVV10", "starting_structure": "a measured one from the Crystallography Open Database"}, "values": {"host_band_gap_eV": 3.97, "stable_charges": [1, 0], "transition_levels": [{"charges": "+1/0", "above_valence_band_eV": 3.9, "below_conduction_band_eV": 0.06, "kind": "shallow donor"}]}, "ground_state": {"method": "r²SCAN+rVV10", "program": "our DFT code", "energy_above_hull_meV_per_atom": 0, "magnetic_order_without_4f_moments": "none"}, "notes_on_the_results": {"notes": ["As the Fermi level rises through the gap, the defect's charge goes from +1 to 0. (+1/0) is shallow: no deeper state of its electron was found, and a hydrogen-like model with a calculated band mass of 0.53 free-electron masses binds it by roughly 0.064 eV. No negative state was found to be stable in the gap.", "Counting from the valence-band top, the study from r²SCAN+rVV10's energies, in HSE06's gap of 3.2 eV, has (+1/0) shallow, about 0.064 eV from the conduction-band bottom by a hydrogen-like model.", "At a charge of +1, it has 4 S at 2.80 to 2.89 Å, 3 K at 2.86 Å and 1 Dy at 3.33 Å.", "In DD-RSH-CAM some of the charge is in a band at a charge of 0, so that state is left out.", "These further numbers aren't settled. A state at a charge of 0 isn't counted, since some of the charge is in a band. If it is counted, then by DD-RSH-CAM's own states, at +1 and 0, (+1/0) lies 0.29 eV below the conduction-band bottom. The energy of so spread an electron depends on the cell. At its one k-point, the perfect crystal's lowest empty level lies 0.23 eV above the conduction-band bottom, and the electron gains up to 0.37 eV by exchange with itself.", "The remaining notes are on the crystal's structure and ground state.", "Learned potentials relaxed some other structures of this formula and put them higher, and DFT didn't calculate them, so one may still be lower."], "on_the_method": {"known_error": "This sort of defect wasn't checked systematically, but donors' levels deeper than 0.1 eV were 0.4 eV from measured ones on average, and anion vacancies' 0.2 eV."}}, "run_times": {"this_property": ["Our DFT code, r²SCAN DFPT permittivity and Born charges with their ground state (4 atoms, 108 k-points, 256-point k-mesh for the field's response in a reduced basis, 400-point k-mesh for the sum of the electric susceptibility): 89 s on 4 vCPUs (AMD EPYC).", "Our DFT code, RPA@r²SCAN dielectric matrix at one q-point with its ground state (4 atoms, 4 k-points, 911 empty bands, 150 eV screening cutoff): 4 s on 16 vCPUs (AMD EPYC).", "Our DFT code, DD-RSH-CAM single point (4 atoms, 108 k-points): 16 s on 16 vCPUs (Intel Xeon).", "Our DFT code, r²SCAN single point, 2 runs (4 atoms): 6 s (108 k-points) and 8 s (400 k-points) on 4 vCPUs (AMD EPYC).", "Our DFT code, r²SCAN single point with band energies, 3 runs (4 atoms): from 6 s (108 k-points, bands at 8 k-points) to 8 s (108 k-points, bands at 68 k-points) on 4 vCPUs (AMD EPYC), summing to 20 s.", "Our DFT code, HSE06 single point (4 atoms, 108 k-points): 11 s on 16 vCPUs (AMD EPYC).", "Our DFT code, r²SCAN DFPT Γ-point phonons, permittivity and Born charges with their ground state (4 atoms, 108 k-points, 256-point k-mesh for the field's response in a reduced basis, 400-point k-mesh for the sum of the electric susceptibility): 2.8 min on 4 vCPUs (AMD EPYC).", "pydefect, finite-size charge corrections, 7 runs: 2 s each on 4 vCPUs (AMD EPYC), summing to 14 s.", "Its runs, timed or not, include those on the perfect crystal, and the semilocal search for the defect's structures."]}}